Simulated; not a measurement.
{"formula": "Y3Sc2Mg3", "space_group": "Immm", "property": "a calculation that gave no result", "of": {"calculation": "the spins' linear response", "settings": {"transition": "Curie", "functional": "r2SCAN"}}, "method": {"name": "the spins' linear response, for the crystal as relaxed in r²SCAN", "program": "dft"}, "caution": "The crystal's structure or ground state is in some doubt; see the notes after the results.", "structure": {"cell": {"a": 3.698, "b": 5.369, "c": 21.814}, "sites": [["Y", "2a", 0, 0, 0], ["Y", "4j", 0.5, 0, 0.3715], ["Sc", "4i", 0, 0, 0.2371], ["Mg", "2c", 0.5, 0.5, 0], ["Mg", "4j", 0.5, 0, 0.1233]], "relaxed_in": "r²SCAN", "starting_structure": "a calculated one from the Alexandria database"}, "ground_state": {"method": "r²SCAN", "program": "dft", "energy_above_hull_meV_per_atom": 36, "magnetic_order": "ferrimagnetic", "kind_of_order_is_decided_in_this_method": false}, "notes_on_the_results": {"notes": ["The calculation in r²SCAN gave no ordering temperature. The response couldn't be completed, as happens where a moment dies on the finer mesh or the state is unstable, so there are no values.", "The remaining notes are on the crystal's structure and ground state.", "The magnetic order is undecided, since the lowest states are too close to rank with confidence. DFT often gives a metal weak moments that the real one lacks, so this one's may not be real."]}, "run_times": {"this_calculation": ["r²SCAN single point (16 atoms, 40 k-points, spin-polarised, light settings): 26 s on 16 vCPUs (Intel Xeon).", "r²SCAN single point with exchange couplings, stopped by an error (16 atoms, 320 k-points, spin-polarised): 15 min on 16 vCPUs (Intel Xeon).", "Together these used 4.1 vCPU-hours."]}}